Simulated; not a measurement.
{"formula": "RbLiThTe3", "space_group": "Cmcm", "property": "relaxed structure and formation energy", "method": {"name": "r²SCAN+rVV10", "program": "our DFT code"}, "notes": ["A learned potential took the relaxation's first steps, and DFT finished it. No distortion of lower symmetry was looked for, except any that an order of spins or orbitals brings, so the crystal may be unstable against one.", "The values with spin–orbit coupling rest on a further run, with no atom moved. All the others leave it out. In our tests on ThN and ThTe, the coupling raised the formation energy by 0.01 eV per atom in our DFT code, but by 0.06 and 0.03 in VASP.", "The hull is built from a list of measured and predicted phases of these elements, in the same method. Most of those were relaxed by a learned potential and then loosely by DFT, which in a few left the potential's cell as it was.", "In our tests the cohesive energies of Th to Cm missed by up to 1 eV per atom.", "A label such as Te1 counts that element's sites, in the structure's order.", "The formation energy is relative to bcc Rb, bcc Li, fcc Th and trigonal Te.", "Our list of phases has no other structure of this formula, so none was compared.", "Thorium has no stable isotope, so this crystal is radioactive.", "The gap in r²SCAN+rVV10 is typically 20 to 30% too narrow, by our tests.", "With spin–orbit coupling a gap in r²SCAN+rVV10 is usually too narrow, so it needn't be nearer the real one than the gap without."], "values": {"formation_energy_eV_per_atom": -1.411, "energy_above_hull_meV_per_atom": 0, "cohesive_energy_eV_per_atom": 4.13, "band_gap_eV": 2.0, "gap_is_direct": false, "least_direct_gap_eV": 2.07, "density_g_per_cm3": 5.54, "volume_Å3_per_atom": 35.35, "magnetic_order": "none", "formation_energy_with_spin_orbit_eV_per_atom": -1.407, "band_gap_with_spin_orbit_eV": 1.8, "least_direct_gap_with_spin_orbit_eV": 1.94, "dimensions_of_bonding": 3, "is_polar": false, "nearest_neighbours_Å": {"Li–Te": 2.76, "Th–Te": 3.13, "Rb–Te": 3.65}, "neighbours": {"Rb": "8 Te (2 at 3.65, 4 at 3.79 and 2 at 4.03 Å)", "Li": "4 Te at 2.76 Å [LiTe₄ tetrahedron, angles 107 to 116°]", "Th": "6 Te (2 at 3.13 and 4 at 3.14 Å) [ThTe₆ octahedron, angles 86 to 94°]", "Te1": "2 Li at 2.76 Å (112° apart), 2 Th at 3.13 Å and 2 Rb at 3.65 Å", "Te2": "1 Li at 2.76 Å, 2 Th at 3.14 Å and 3 Rb (2 at 3.79 and 1 at 4.03 Å)"}, "shortest_distances_of_other_pairs_Å": {"Li–Th": 3.8}, "lowest_mixture_of_other_formulas": [{"formula": "Rb2Li2ThTe4", "space_group": "C2/m", "share_of_atoms": 0.75, "formation_energy_eV_per_atom": -1.386, "structure_is_from": "Alexandria"}, {"formula": "ThTe2", "space_group": "Pnma", "share_of_atoms": 0.25, "formation_energy_eV_per_atom": -1.425, "structure_is_by_analogy": true}], "energy_above_that_mixture_meV_per_atom": -15}, "structure": {"cell": {"a": 4.582, "b": 15.536, "c": 11.92}, "sites": [["Rb", "4c", 0, 0.2553, 0.25], ["Li", "4c", 0, 0.5376, 0.25], ["Th", "4a", 0, 0, 0], ["Te", "4c", 0, 0.938, 0.25], ["Te", "8f", 0, 0.3681, 0.5541]], "relaxed_in": "r²SCAN+rVV10", "before_relaxation": {"source": "a calculated one from the Open Quantum Materials Database", "space_group": "Cmcm", "cell": {"a": 4.605, "b": 15.859, "c": 11.951}, "sites": [["Rb", "4c", 0, 0.2555, 0.25], ["Li", "4c", 0, 0.5371, 0.25], ["Th", "4a", 0, 0, 0], ["Te", "4c", 0, 0.9393, 0.25], ["Te", "8f", 0, 0.3707, 0.5536]]}}, "notes_on_the_results": {"notes": ["Through its 4 Te, Li shares edges with 4 Th, and corners with 2 Li (Li–Te–Li 112°). Through its 6 Te, Th shares edges with 4 Li and 2 Th, and corners with 2 Th (Th–Te–Th 144°). That count leaves out Rb.", "No moments survive from a start with parallel spins.", "The band gap is indirect, from the zone-boundary point k = (0, 0, 0.5) to the zone-boundary point k = (0, 1, 0). The least direct gap lies at a point near k = (0, 1, 0.14). Here k is in the reciprocal axes of the conventional cell."], "on_the_method": {"known_error": "On compounds with a large volume per atom in our tests, it missed measured formation enthalpies by 0.06 eV per atom and volumes by 1.7% on average. Its competing phases and elements may have used any of our builds. Put on one zero, their energies agreed within 0.13 meV per atom in nine of ten, but about one magnetic run in fifty ended in another state."}}, "run_times": {"relaxation_and_ground_state": ["The learned potential PET-MAD, first guess at the structure, which DFT may not use (12 atoms): 17 s on 4 vCPUs (AMD EPYC).", "Our DFT code, r²SCAN+rVV10 single point, 2 runs (12 atoms): 6 s (20 k-points) and 12 s (24 k-points, spin-polarised) on 4 vCPUs (AMD EPYC).", "Our DFT code, r²SCAN+rVV10 relaxation (12 atoms, 24 k-points, 7 steps): 18 s on 4 vCPUs (AMD EPYC).", "Our DFT code, r²SCAN+rVV10 relaxation (12 atoms, 96 k-points, 2 steps): 7 s on 16 vCPUs (AMD EPYC).", "Our DFT code, r²SCAN+rVV10 single point with band energies, 2 runs (12 atoms, 24 k-points): 8 s (bands at 49 k-points) and 9 s (bands at 29 k-points) on 16 vCPUs.", "Our DFT code, r²SCAN+rVV10 single point with band energies (12 atoms, 24 k-points, bands at 14 k-points): 8 s on 4 vCPUs (AMD EPYC).", "Our DFT code, r²SCAN+rVV10+SOC single point with band energies, 2 runs (12 atoms, 20 k-points): 18 s (bands at 14 k-points) and 23 s (with a search for the band edges over many further k-points) on 16 vCPUs (Intel Xeon).", "Together these used 21 vCPU-minutes."]}}